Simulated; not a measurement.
{"material": "ZrO2 with Ba on 3.12% of the cation sites and Ta on 6.25% of the cation sites, stress-free", "series": ["Fluorite oxides with 1 Ba on cation sites and 2 Ta on cation sites, in a cell of 32 formula units, stress-free: the host changes", "ZrO2 with 1 X on cation sites and 2 Ta on cation sites, in a cell of 32 formula units, stress-free: the element X changes", "ZrO2 with n Ba on cation sites and 2n Ta on cation sites, in a cell of 32 formula units, stress-free: the number n changes"], "method": "Plane-wave PAW DFT in our DFT code, with static nuclei, in a neutral periodic cell of 32 formula units, Zr29Ta2BaO64. Structures were searched with the learned potential PET-MAD, which also proposed the steps, and relaxed on r²SCAN+rVV10's forces at the k-point (¼, ¼, ¼). Values in r²SCAN, PBEsol and LDA are each relaxed again in that functional, on its own lattice, and HSE06's are single points on the r²SCAN+rVV10 structures. Energies, gaps and charges are taken on four k-points that include Γ, after a search for lower electronic states, which also tries spin in the main method, and in the others if the gap is narrow. A gap is between the last filled and the first empty level there, a defect's included. The smooth cutoff is centred at 570 eV, or 510 eV in HSE06. The cell's edges are free and its angles held, but for the monoclinic phase's own. The polar phase's long axis is a, its polar and spacer layers alternate along b, and its polar axis is c. Space groups are those of the pure oxides. Each phase was tested for a plateau by relaxing its atoms further, towards 0.001 eV/Å, and then its cell if they moved, and any fall of over 0.5 meV per formula unit was kept. The cations are in one fixed quasi-random arrangement. Coordinations are Hoppe's effective ones, with their weighted bond lengths. The search for the tetragonal phase leans against forms in which Hf and Zr lose their eighth bond, and of two searches for a sevenfold phase, one that keeps it whole is preferred to one that half collapses. Two cells' levels are lined up by the mean electrostatic potential at their O atoms. There is no vibrational, surface or interface energy.", "known_errors": ["The checks against measurements give mean differences, for r²SCAN+rVV10 unless another method is named. Our marks were set beforehand. A value's is in brackets, and changes between compositions or stresses have to be within 50% of their size, with 80% going the right way.", "The polar phase's lattice constants, against measured ones of HfO2 with Ce, Y or Zr and of ZrO2: 0.6% off on 16 values (mark 1%). This met our marks.", "The HSE06 gap, against a film of Hf0.5Zr0.5O2: 6% too high on 1 value (mark 10%). This met our marks.", "The tetragonal phase's energy over the monoclinic's at 0 K, against the heats of that change in hot HfO2 and ZrO2: 28% too high on 2 values (mark 30%); the change is 98% off. This missed our marks.", "Whether the dopants with which one lab found a high remanent polarisation (Y, La, Sr, Ba, Nd, Sm and Er) favour polar over monoclinic HfO2, at 6.25%, more than those with a low one (Al, Ga, In, Mg, Co and Ni): 42 of 42 pairs go the right way. This met our marks. The order within either group wasn't tested.", "Which way HfO2's phases move with more Y, Sr, Ba, Mg or Ce, against experiment: 5 of 6 go the right way. This met our marks. The wrong one is Mg's.", "Other dopants weren't checked, nor the effects of vacancies or strain.", "VASP's r²SCAN+rVV10 differs by 6% on 23 energies (of 36 meV per formula unit on average).", "In undoped crystals, on 33 energies (of 47 meV per formula unit on average), the differences from the RPA are 6% for r²SCAN+rVV10, 33% for r²SCAN, 13% for PBEsol, 35% for LDA and 50% for HSE06.", "A doped cell's stress-free phases are searched twice, the second time harder. So a lower form may remain.", "Another quasi-random arrangement of the dopants changed 84 energies between phases by 24% on average, and 28 meV per formula unit at most."], "energy_over_the_polar_phase_meV_per_formula_unit": {"monoclinic (P2₁/c)": {"r²SCAN+rVV10": -27.2, "r²SCAN": -41.4, "PBEsol": -44.2, "LDA": -32.3, "HSE06": -51.9, "methods_agree_on_the_sign": "yes"}, "antipolar orthorhombic (Pbca)": {"r²SCAN+rVV10": -15.3, "r²SCAN": -10.7, "PBEsol": -12.3, "LDA": -15.0, "HSE06": -7.8, "methods_agree_on_the_sign": "yes"}, "tetragonal (P4₂/nmc)": {"r²SCAN+rVV10": 22.8, "r²SCAN": 21.3, "PBEsol": 21.5, "LDA": 2.4, "HSE06": 23.5, "methods_agree_on_the_sign": "yes"}}, "lowest_of_these": {"r²SCAN+rVV10": "monoclinic", "r²SCAN": "monoclinic", "PBEsol": "monoclinic", "LDA": "monoclinic", "HSE06": "monoclinic"}, "r²SCAN+rVV10_over_the_polar_phase_in_two_other_quasi_random_arrangements_searched_once_meV_per_formula_unit": [{"monoclinic": -27.3, "antipolar": -15.7, "tetragonal": 11.3}, {"monoclinic": -29.7, "antipolar": -12.3, "tetragonal": 22.0}], "changes": {"from": "ZrO2, stress-free", "the monoclinic (P2₁/c) phase's energy over the polar phase's, in meV per formula unit": {"r²SCAN+rVV10": 7.0, "r²SCAN": 9.0, "PBEsol": 8.5, "LDA": 7.2, "HSE06": 10.8, "methods_agree_on_the_sign": "yes"}, "the antipolar orthorhombic (Pbca) phase's energy over the polar phase's, in meV per formula unit": {"r²SCAN+rVV10": -1.5, "r²SCAN": -0.7, "PBEsol": -1.1, "LDA": -1.8, "HSE06": -0.4, "methods_agree_on_the_sign": "too close to tell"}, "the tetragonal (P4₂/nmc) phase's energy over the polar phase's, in meV per formula unit": {"r²SCAN+rVV10": -4.0, "r²SCAN": -9.1, "PBEsol": -4.5, "LDA": -7.7, "HSE06": -8.2, "methods_agree_on_the_sign": "yes"}, "the polar phase's gap, in eV": {"r²SCAN+rVV10": -0.54, "r²SCAN": -0.49, "PBEsol": -0.48, "LDA": -0.57, "HSE06": -0.55, "methods_agree_on_the_sign": "yes"}, "the polar phase's last filled and first empty levels, in eV": {"HSE06": [0.27, -0.28]}}, "phases": {"polar orthorhombic (Pca2₁)": {"search": "PET-MAD relaxed 51 starts, of which 51 kept this phase, and r²SCAN+rVV10 refined 2.", "r²SCAN+rVV10": {"a_b_c_A": [5.286, 5.077, 5.1], "volume_per_cation_site_A3": 34.22, "by_element": {"Ta": {"coordination": 6.7, "bond_A": 2.05, "bader_charge_e": 3.04}, "Zr": {"coordination": 6.7, "bond_A": 2.146, "bader_charge_e": 2.69}, "Ba": {"coordination": 7.0, "bond_A": 2.497, "bader_charge_e": 1.54}, "O": {"coordination": 3.3, "bond_A": 2.138, "bader_charge_e": -1.34}}, "mean_anion_shifts_from_fluorite_A": {"tetragonal_along_a": 0.36, "polar_along_c": 0.292, "antipolar_along_c": 0.286}, "rms_shift_from_the_pure_phase_A": 0.12}, "r²SCAN": {"a_b_c_A": [5.304, 5.088, 5.117]}, "PBEsol": {"a_b_c_A": [5.272, 5.068, 5.089]}, "LDA": {"a_b_c_A": [5.227, 5.032, 5.047]}, "gap_eV": {"r²SCAN+rVV10": 3.86, "r²SCAN": 3.91, "PBEsol": 3.39, "LDA": 3.33, "HSE06": 4.97}}, "monoclinic (P2₁/c)": {"search": "PET-MAD relaxed 51 starts, of which 51 kept this phase, and r²SCAN+rVV10 refined 2.", "r²SCAN+rVV10": {"a_b_c_A": [5.284, 5.14, 5.246], "angles_deg": [90.0, 90.0, 98.8], "volume_per_cation_site_A3": 35.2, "by_element": {"Ta": {"coordination": 6.7, "bond_A": 2.048, "bader_charge_e": 3.04}, "Zr": {"coordination": 6.7, "bond_A": 2.143, "bader_charge_e": 2.68}, "Ba": {"coordination": 6.7, "bond_A": 2.485, "bader_charge_e": 1.54}, "O": {"coordination": 3.3, "bond_A": 2.137, "bader_charge_e": -1.33}}}, "r²SCAN": {"a_b_c_A": [5.326, 5.167, 5.242], "angles_deg": [90.0, 90.0, 99.0]}, "PBEsol": {"a_b_c_A": [5.291, 5.14, 5.227], "angles_deg": [90.0, 90.0, 99.2]}, "LDA": {"a_b_c_A": [5.234, 5.095, 5.196], "angles_deg": [90.0, 90.0, 99.1]}, "gap_eV": {"r²SCAN+rVV10": 3.76, "r²SCAN": 3.75, "PBEsol": 3.25, "LDA": 3.23, "HSE06": 4.85}, "last_filled_and_first_empty_levels'_shifts_from_the_polar_phase_eV": {"HSE06": [0.04, -0.07]}}, "antipolar orthorhombic (Pbca)": {"search": "PET-MAD relaxed 51 starts, of which 51 kept this phase, and r²SCAN+rVV10 refined 2.", "r²SCAN+rVV10": {"a_b_c_A": [5.272, 5.046, 5.1], "volume_per_cation_site_A3": 33.92, "by_element": {"Ta": {"coordination": 6.7, "bond_A": 2.05, "bader_charge_e": 3.03}, "Zr": {"coordination": 6.8, "bond_A": 2.15, "bader_charge_e": 2.69}, "Ba": {"coordination": 7.1, "bond_A": 2.504, "bader_charge_e": 1.54}, "O": {"coordination": 3.3, "bond_A": 2.141, "bader_charge_e": -1.34}}}, "r²SCAN": {"a_b_c_A": [5.281, 5.06, 5.116]}, "PBEsol": {"a_b_c_A": [5.26, 5.036, 5.089]}, "LDA": {"a_b_c_A": [5.222, 5.0, 5.046]}, "gap_eV": {"r²SCAN+rVV10": 3.67, "r²SCAN": 3.67, "PBEsol": 3.18, "LDA": 3.16, "HSE06": 4.77}, "last_filled_and_first_empty_levels'_shifts_from_the_polar_phase_eV": {"HSE06": [0.08, -0.11]}}, "tetragonal (P4₂/nmc)": {"search": "PET-MAD relaxed 59 starts, of which 59 kept this phase, and r²SCAN+rVV10 refined 7.", "r²SCAN+rVV10": {"a_b_c_A": [5.25, 5.111, 5.1], "volume_per_cation_site_A3": 34.21, "by_element": {"Ta": {"coordination": 5.2, "bond_A": 1.968, "bader_charge_e": 3.0}, "Zr": {"coordination": 6.5, "bond_A": 2.148, "bader_charge_e": 2.69}, "Ba": {"coordination": 7.9, "bond_A": 2.528, "bader_charge_e": 1.54}, "O": {"coordination": 3.1, "bond_A": 2.135, "bader_charge_e": -1.34}}, "rms_shift_from_the_pure_phase_A": 0.2, "share_of_Hf_and_Zr_with_eight_bonds_of_those_that_vacancies_allow": 0.9}, "r²SCAN": {"a_b_c_A": [5.309, 5.121, 5.121]}, "PBEsol": {"a_b_c_A": [5.21, 5.103, 5.095]}, "LDA": {"a_b_c_A": [5.06, 5.132, 5.06]}, "gap_eV": {"r²SCAN+rVV10": 4.2, "r²SCAN": 4.29, "PBEsol": 3.63, "LDA": 3.77, "HSE06": 5.32}, "last_filled_and_first_empty_levels'_shifts_from_the_polar_phase_eV": {"HSE06": [-0.21, 0.14]}}, "non-polar orthorhombic (Pbcn)": {"search": "PET-MAD relaxed 51 starts, of which 48 kept this phase, and r²SCAN+rVV10 refined 3.", "not_found": "In r²SCAN+rVV10 it relaxed to a structure nearer to the tetragonal phase. It ended 0.22 Å rms from the pure tetragonal phase, with 0 atoms over 0.7 Å from its sites, and 8% of the way to the monoclinic phase. That end lies at +21.9 meV per formula unit from the polar phase."}}, "r²SCAN+rVV10_structure_of_the_polar_phase": {"cell_A": [[10.571, 0.0, 0.0], [0.0, 10.154, 0.0], [0.0, 0.0, 10.201]], "fractional_positions": {"Ta": "0.0170 0.0079 0.0020; 0.5164 0.5142 0.4994", "Zr": "0.0147 0.0114 0.4992; 0.9813 0.2393 0.2479; 0.9800 0.2440 0.7523; 0.0135 0.5095 0.9978; 0.0129 0.5117 0.5052; 0.9851 0.7393 0.2483; 0.9870 0.7420 0.7500; 0.2373 0.0107 0.2502; 0.2331 0.0075 0.7503; 0.2663 0.2381 0.9959; 0.2651 0.2419 0.5077; 0.2318 0.5066 0.7494; 0.2631 0.7404 0.0032; 0.2631 0.7458 0.5003; 0.5166 0.0049 0.9941; 0.5149 0.0123 0.5004; 0.4878 0.2328 0.2423; 0.4851 0.2442 0.7507; 0.5154 0.5099 0.9991; 0.4876 0.7474 0.2528; 0.4819 0.7412 0.7509; 0.7353 0.0057 0.2499; 0.7342 0.0081 0.7484; 0.7634 0.2414 0.9979; 0.7649 0.2429 0.4985; 0.7350 0.5055 0.2505; 0.7336 0.5106 0.7496; 0.7634 0.7408 0.0039; 0.7673 0.7445 0.4990", "Ba": "0.2459 0.4976 0.2529", "O": "0.1318 0.1358 0.1192; 0.1163 0.1500 0.3750; 0.1328 0.1458 0.6294; 0.1066 0.1357 0.8782; 0.0458 0.3971 0.1641; 0.1768 0.4104 0.4781; 0.0545 0.4183 0.6992; 0.1833 0.4084 0.9340; 0.1164 0.6594 0.1153; 0.1072 0.6563 0.3882; 0.1337 0.6476 0.6299; 0.1165 0.6451 0.8736; 0.0604 0.9164 0.1744; 0.1819 0.9159 0.4320; 0.0656 0.9109 0.6804; 0.1789 0.9142 0.9360; 0.3876 0.0808 0.1231; 0.3687 0.1150 0.3751; 0.3837 0.1063 0.6259; 0.3654 0.1060 0.8721; 0.3224 0.2985 0.1709; 0.4315 0.3584 0.4345; 0.3139 0.3334 0.6930; 0.4361 0.3396 0.9303; 0.4012 0.6286 0.1142; 0.3884 0.6195 0.3959; 0.3870 0.5998 0.6283; 0.3622 0.6051 0.8749; 0.3084 0.8349 0.1904; 0.4281 0.8540 0.4270; 0.3142 0.8396 0.6796; 0.4274 0.8433 0.9237; 0.6337 0.1394 0.1236; 0.6175 0.1450 0.3761; 0.6338 0.1457 0.6255; 0.6171 0.1434 0.8741; 0.5592 0.4109 0.1812; 0.6755 0.4146 0.4371; 0.5612 0.4147 0.6728; 0.6820 0.4093 0.9254; 0.6403 0.6400 0.1270; 0.6171 0.6402 0.3776; 0.6312 0.6429 0.6219; 0.6138 0.6445 0.8747; 0.5717 0.9051 0.1731; 0.6789 0.9072 0.4253; 0.5663 0.9090 0.6790; 0.6845 0.9061 0.9262; 0.8869 0.1002 0.1192; 0.8642 0.1061 0.3744; 0.8821 0.1095 0.6245; 0.8677 0.1008 0.8778; 0.8033 0.3300 0.1835; 0.9278 0.3452 0.4263; 0.8117 0.3419 0.6786; 0.9254 0.3401 0.9278; 0.8801 0.6008 0.1266; 0.8635 0.6090 0.3755; 0.8819 0.6095 0.6274; 0.8641 0.6135 0.8758; 0.8166 0.8385 0.1810; 0.9293 0.8473 0.4300; 0.8173 0.8418 0.6801; 0.9378 0.8505 0.9365"}}, "notes_on_the_results": {"doubts": ["Of the Hf and Zr that could have eight bonds in the tetragonal cell, fewer keep them in r²SCAN (62%) than in r²SCAN+rVV10 (90%). So that cell has distorted there, and part of the difference between the functionals is one of structure."]}, "run_times": ["one phase's search with PET-MAD, and its r²SCAN+rVV10 relaxations in our DFT code, 20 runs (96 atoms): 139 to 698 s each on 8 vCPUs (AMD EPYC, AMD EPYC 9755, Intel Xeon).", "tighter r²SCAN+rVV10 relaxations of the phases in our DFT code, 12 runs (96 atoms): 50 to 81 s each on 8 vCPUs (AMD EPYC 9755).", "r²SCAN+rVV10 single points in our DFT code, with a search for lower electronic states and Bader charges (96 atoms): 1,064 s on 8 vCPUs (AMD EPYC).", "the phases, bands and saddle relaxed again in r²SCAN, in our DFT code, with steps from PET-MAD (96 atoms): 1,368 s on 8 vCPUs (AMD EPYC).", "tighter r²SCAN relaxations of the phases in our DFT code (96 atoms): 362 s on 8 vCPUs (AMD EPYC 9755).", "r²SCAN single points in our DFT code, with a search for lower electronic states (96 atoms): 824 s on 8 vCPUs (AMD EPYC 9755).", "the phases, bands and saddle relaxed again in PBEsol, in our DFT code, with steps from PET-MAD (96 atoms): 933 s on 8 vCPUs (AMD EPYC).", "tighter PBEsol relaxations of the phases in our DFT code (96 atoms): 139 s on 8 vCPUs (AMD EPYC).", "PBEsol single points in our DFT code, with a search for lower electronic states (96 atoms): 197 s on 8 vCPUs (AMD EPYC 9755).", "the phases, bands and saddle relaxed again in LDA, in our DFT code, with steps from PET-MAD (96 atoms): 1,164 s on 8 vCPUs (AMD EPYC).", "tighter LDA relaxations of the phases in our DFT code (96 atoms): 203 s on 8 vCPUs (AMD EPYC 9755).", "LDA single points in our DFT code, with a search for lower electronic states (96 atoms): 256 s on 8 vCPUs (AMD EPYC 9755).", "HSE06 single points in our DFT code, with a search for lower electronic states (96 atoms): 60 s on one H100.", "r²SCAN+rVV10 single points in our DFT code, with a search for lower electronic states, 2 runs (96 atoms): 186 to 197 s each on 8 vCPUs (AMD EPYC 9755)."]}